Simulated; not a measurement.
{"formula": "ZnGaON", "space_group": "Pca2_1", "property": "surface energy and band edges", "of": {"face": "(1 1 0)", "terminations": ["GaN, with GaN at 0.24 Å beneath it as cut", "ZnO, with GaN at 0.35 Å beneath it as cut"]}, "method": {"name": "r²SCAN on a slab, with HSE06 for the band edges that are marked so", "program": "dft", "known_error": "In our tests on ten faces, ionisation energies were on average 0.4 eV off in HSE06 and 0.8 in r²SCAN, and up to 1.1 and 1.7 too low (MgO), and seven faces' affinities 0.3 and 0.4 eV off on average, and up to 0.9 and 1.2; the surface energy is untested."}, "notes": ["The band edges are the crystal's own, and leave out the face's states in the gap, which either side may hold.", "The cut breaks 4.5 Ga–N (1.92 Å), 4.5 Zn–O (1.99 Å), 2.3 Ga–O (1.93 Å) and 2.3 Zn–N (1.97 Å) bonds per nm², for the two new faces together.", "The slab's two sides differ, so its energy and stress are their means, and any pair of numbers is in the order of the terminations.", "The slab is bare and stoichiometric. A learned potential (PET-OMat) chose its cut and starting positions, from which r²SCAN relaxed it, with its middle held. A reconstruction may have been missed.", "The remaining notes are on the crystal's structure and ground state.", "The gap of an oxide of Zn, Cd, In or tetravalent Sn in r²SCAN is often half the real one."], "values": {"mean_surface_energy_J_per_m2": 1.6, "ionisation_energy_eV": [6.19, 6.06], "electron_affinity_eV": [4.47, 4.34], "ionisation_energy_hse06_eV": [6.72, 6.58], "electron_affinity_hse06_eV": [4.04, 3.91], "filled_surface_states_above_valence_top_eV": 0.14, "mean_tensile_surface_stress_averaged_over_directions_N_per_m": -0.6, "outer_atoms_move_out_from_slab_middle_A": [{"Ga": -0.21, "N": 0.0}, {"Zn": -0.17, "O": -0.01}]}, "structure": {"cell": {"a": 5.561, "b": 6.41, "c": 5.206}, "sites": [["Zn", "4a", 0.0792, 0.1336, 0], ["Ga", "4a", 0.0876, 0.6168, 0.0008], ["O", "4a", 0.0735, 0.1325, 0.3904], ["N", "4a", 0.0905, 0.6184, 0.3694]], "relaxed_in": "r²SCAN", "starting_structure": "a calculated one from the Open Quantum Materials Database", "slab": {"atoms": 80, "thickness_A": 21.0, "surface_cell": {"a": 5.21, "b": 8.49, "gamma": 90.0}}}, "ground_state": {"method": "r²SCAN", "program": "dft", "energy_above_hull_meV_per_atom": 10, "magnetic_order": "none"}, "notes_on_the_results": {"notes": ["Another cut of this face gives 1.53 J/m², as the mean of its two sides.", "The remaining notes are on the crystal's structure and ground state.", "The crystal lies 10 meV per atom above another structure of this formula, one from our own calculations in space group P3m1."]}, "run_times": {"this_property": ["The learned potential PET-OMat, first guess at the structure, which DFT may not use (16 atoms): 10 s on 4 vCPUs (AMD EPYC).", "The learned potential PET-OMat, screening and relaxations of candidate slabs, 3 runs (at most 128 atoms): from 44 s (1 face) to 8.4 min (13 faces) on 16 vCPUs (AMD EPYC), summing to 11 min.", "r²SCAN relaxation in a fixed cell, 8 runs (cell with vacuum): from 15 s (32 atoms, 12 k-points, 3 steps) to 52 s (80 atoms, 8 k-points, 4 steps) on 16 vCPUs (AMD EPYC), summing to 4.4 min.", "r²SCAN single point, 8 runs: from 15 s (16 atoms, 72 k-points) to 67 s (48 atoms, 16 k-points, cell with vacuum) on 4 vCPUs (AMD EPYC), summing to 4.8 min.", "r²SCAN single point, 9 runs (cell with vacuum): from 13 s (48 atoms, 6 k-points) to 54 s (80 atoms, 12 k-points) on 16 vCPUs (AMD EPYC), summing to 5.2 min.", "r²SCAN single point with band energies, 4 runs (cell with vacuum): from 47 s (48 atoms, 16 k-points, bands at 28 k-points) to 2.1 min (80 atoms, 12 k-points, bands at 29 k-points) on 16 vCPUs (AMD EPYC), summing to 5.8 min.", "r²SCAN single point with band energies (16 atoms, 54 k-points, bands at 1 k-point): 13 s on 4 vCPUs (AMD EPYC).", "HSE06 single point (16 atoms, 54 k-points): 21 s on 16 vCPUs (AMD EPYC).", "HSE06 single point, 4 runs (cell with vacuum): from 2.8 min (32 atoms, 9 k-points) to 14 min (48 atoms, 6 k-points) on 16 vCPUs (AMD EPYC), summing to 34 min.", "Together these used 16 vCPU-hours.", "These runs were for 4 cuts of its faces together."]}}